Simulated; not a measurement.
{"formula": "BaAu10In", "space_group": "Pmmm", "property": "Bader charges", "method": {"name": "r²SCAN, with Bader's analysis of the density", "program": "our DFT code", "known_error": "In our tests on over 100 crystals, our DFT code's and VASP's mean charges of an element differed by 0.01 e in the median, and by about 0.3 e at most, in perchlorates, where our DFT code's match a calculation with all the electrons."}, "notes": ["Sites are numbered by element in the order of the structure's list, and are given only where an element's atoms differ by 0.05 e or more.", "A Bader charge is not an oxidation state: in a salt it's usually smaller, and in an alloy it also counts how the atoms share the space.", "Our own script averages the atoms' charges, and gives any maximum of the density on a bond between two like atoms of a non-metal or metalloid to those atoms.", "Electrons between the atoms, as in an electride, count as an atom's unless the density has a maximum there.", "The values leave out spin–orbit coupling."], "structure": {"cell": {"a": 4.689, "b": 5.631, "c": 9.727}, "sites": [["Ba", "1a", 0, 0, 0], ["Au", "1d", 0.5, 0, 0.5], ["Au", "1f", 0.5, 0.5, 0], ["Au", "2q", 0, 0, 0.3459], ["Au", "2r", 0, 0.5, 0.2031], ["Au", "4v", 0.5, 0.2442, 0.2447], ["In", "1g", 0, 0.5, 0.5]], "relaxed_in": "r²SCAN", "starting_structure": "a calculated one from the Alexandria database"}, "values": {"mean_charges_e": {"Ba": 1.43, "Au": -0.22, "In": 0.74}, "charges_of_unlike_sites_e": {"Au1": -0.14, "Au2": -0.26, "Au3": -0.21, "Au4": -0.3, "Au5": -0.19}, "mean_basin_volumes_Å3": {"Ba": 24.7, "Au": 20.9, "In": 22.9}}, "ground_state": {"method": "r²SCAN", "program": "our DFT code", "energy_above_hull_meV_per_atom": 38, "magnetic_order": "none"}, "run_times": {"this_property": ["Our DFT code, r²SCAN single point with Bader charges (12 atoms, 378 k-points): 10 s on 16 vCPUs (AMD EPYC)."]}}